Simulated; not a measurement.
{"formula": "In2S3", "space_group": "P6_1", "property": "effective masses", "method": {"name": "r²SCAN+rVV10 without spin–orbit coupling or phonons, as the bare bands' conductivity masses, averaged over each edge's carriers at 300 K", "program": "The DFT code and BoltzTraP2 26.3.1", "known_error": "We have no test on bands as narrow as its holes', whose masses depend strongly on the functional, and whose real carriers often hop as small polarons, while in our tests the electrons' masses of 12 semiconductors were 8% off HSE06's."}, "notes": ["A carrier's mass is the harmonic mean over directions.", "The distance to the next band is the least at one k-point, among the states within 0.1 eV of the edge.", "The remaining notes are on the crystal's structure and ground state.", "The gap in r²SCAN+rVV10 is typically 20 to 30% too narrow, by our tests."], "structure": {"cell": {"a": 6.93, "c": 18.528}, "sites": [["In", "6a", -0.0058, 0.2975, 0], ["In", "6a", 0.0231, 0.3545, 0.3597], ["S", "6a", 0.0305, 0.3504, 0.4952], ["S", "6a", 0.0408, 0.3607, 0.1455], ["S", "6a", 0.0716, 0.7306, 0.3558]], "relaxed_in": "r²SCAN+rVV10", "starting_structure": "a guess, made by putting other elements into another crystal's structure, and relaxing or resizing it with learned potentials"}, "values": {"electron_mass_mₑ": 0.24, "electron_masses_by_direction_mₑ": {"in the ab plane": 0.23, "along c": 0.25}, "electron_density_of_states_mass_mₑ": 0.23, "effective_density_of_conduction_states_at_300_K_per_cm3": 2.8e+18, "conduction_bottom_at": "Γ", "distance_to_the_next_conduction_band_eV": 0.56, "hole_mass_mₑ": 3.3, "hole_masses_by_direction_mₑ": {"in the ab plane": 3.9, "along c": 2.6}, "hole_density_of_states_mass_mₑ": 3.6, "effective_density_of_valence_states_at_300_K_per_cm3": 1.7e+20, "valence_top_at": "Γ", "distance_to_the_next_valence_band_eV": 0.0}, "ground_state": {"method": "r²SCAN+rVV10", "program": "dft", "energy_above_hull_meV_per_atom": 42, "magnetic_order": "none"}, "notes_on_the_results": {"notes": ["The remaining notes are on the crystal's structure and ground state.", "The crystal lies 42 meV per atom above another structure of this formula, a measured one (COD 4000813) in space group I4_1/amd."]}, "run_times": {"this_property": ["r²SCAN+rVV10 single point with band energies, 6 runs (30 atoms, 32 k-points): from 19 s (bands at 16 k-points) to 3.1 min (bands at 320 k-points) on 16 vCPUs (AMD EPYC), summing to 8.4 min.", "BoltzTraP2, band interpolation and Boltzmann transport (30 atoms, 14 bands, 149 irreducible k-points): 16 s on 4 vCPUs (Intel Xeon).", "Together these used 2.3 vCPU-hours."]}}